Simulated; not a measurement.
{"formula": "NaSr2PuO6", "space_group": "P2_1/c", "property": "magnetic ground state among collinear orders", "method": {"name": "r²SCAN", "program": "dft", "known_error": "On compounds of Ce, Yb and the actinides in our tests, it told rightly whether a magnet has a net moment or is an antiferromagnet in 29 of 41, and gave moments to 30 of 43 that have no magnetic order."}, "notes": ["The moments are spins alone, and a site's is that within a sphere whose radius is about 0.4 of its atom's shortest bond.", "A label such as O1 counts that element's sites, in the structure's order.", "The values with spin–orbit coupling rest on a further run, with no atom moved and the spins started along c. All the others leave it out. A small change in an actinide's spin doesn't show that the coupling matters little.", "A partly filled 5f shell has several states in r²SCAN, and a calculation can end in one that is up to 0.1 eV per atom above the lowest, with another gap and another ranking of the magnetic orders.", "The moments on plutonium are the spins alone, without the orbital moment, which opposes the spin and is usually as large or larger. The real moments on plutonium, and their order, may be quite different, or they may vanish.", "r²SCAN puts the filled 5f levels of plutonium too high and the empty ones too low, so the real gap may be much wider than r²SCAN's, as it was by 1.5 to 2 eV in our tests of three dioxides.", "With spin–orbit coupling a gap in r²SCAN is usually too narrow, so it needn't be nearer the real one than the gap without."], "caution": "Some of these results are doubtful; see the notes after them.", "structure": {"cell": {"a": 5.857, "b": 6.051, "c": 10.084, "beta": 124.8}, "sites": [["Na", "2a", 0, 0, 0], ["Sr", "4e", 0.2324, 0.0535, 0.7463], ["Pu", "2d", 0.5, 0, 0.5], ["O", "4e", 0.1791, 0.1816, 0.4561], ["O", "4e", 0.2629, 0.7283, 0.4402], ["O", "4e", 0.3713, 0.0409, 0.2714]], "relaxed_in": "r²SCAN", "starting_structure": "a calculated one from the Alexandria database"}, "values": {"magnetic_order": "ferromagnetic", "kind_of_order_is_decided_in_this_method": false, "net_moment_μB_per_formula_unit": 1.0, "magnetisation_T": 0.079, "site_moments_μB": {"Pu": 1.15, "O1": -0.06, "O2": -0.07, "O3": -0.06}, "with_spin_orbit": {"sizes_of_spin_moments_μB": {"Pu": 1.07}, "net_spin_moment_μB_per_formula_unit": 0.97}, "without_it_on_the_same_k_points": {"sizes_of_spin_moments_μB": {"Pu": 1.15}, "net_spin_moment_μB_per_formula_unit": 1.0}, "list_of_orders": [{"order": "parallel spins", "energy_meV_per_magnetic_atom": 0}, {"order": "spins opposed in none of the Pu–Pu pairs at 5.86 Å, half at 5.88 Å and all at 6.05 Å", "energy_meV_per_magnetic_atom": 0.0}, {"order": "spins opposed in all of the Pu–Pu pairs at 5.86 Å, half at 5.88 Å and all at 6.05 Å", "energy_meV_per_magnetic_atom": 0.0}, {"order": "spins opposed in all of the Pu–Pu pairs at 5.86 Å, none at 5.88 Å and none at 6.05 Å", "energy_meV_per_magnetic_atom": 0.1}]}, "ground_state": {"method": "r²SCAN", "program": "dft", "energy_above_hull_meV_per_atom": 0}, "notes_on_the_results": {"notes": ["By their coarse meshes of k-points, the list's energies can be several meV off.", "The lowest orders that were compared lie within 1 meV per magnetic atom of each other, so in this method the crystal would order only below about 10 K, if at all, unless other pairs of spins couple more strongly.", "The magnetic order is undecided, since the lowest states are too close to rank with confidence. One of them has opposed spins and no net moment, and the values are for another.", "This is the lowest state found from nine collinear starts. The list's distances and energies, per Pu, are from rougher runs with fewer k-points, on the structure relaxed from parallel spins. With the full k-points, and relaxed only where that promised a gain, the best other state lies within 0.1 meV per Pu of it. The gap depends on the order: in r²SCAN and on the same k-points, another state, with opposed spins and no net moment, has a gap that is 0.08 eV wider. The list leaves out further states, from +0.1 up."]}}